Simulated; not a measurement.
{"formula": "BaLaAl2Ge2", "space_group": "P-3m1", "property": "electric field gradients and quadrupole couplings", "method": {"name": "r²SCAN", "program": "dft", "known_error": "In our tests on 74 crystals, 83 quadrupole couplings of various elements lay typically 10% from the measured ones, and within 25% four times in five, though small ones can be far off."}, "notes": ["The gradients are for atoms at rest. Vzz is the tensor's principal value of largest size. A coupling is the size of eQVzz/h, for the isotope's tabulated quadrupole moment Q (Stone, IAEA, INDC(NDS)-0833, 2021)."], "caution": "Some of these results are doubtful; see the notes after them.", "values": {"sites": {"Ba": {"Vzz_1e21_V_per_m2": -1.99, "asymmetry": 0.0, "isotope": "137Ba", "quadrupole_coupling_size_MHz": 11.4, "highest_NQR_line_MHz": 5.68}, "La": {"Vzz_1e21_V_per_m2": 4.94, "asymmetry": 0.0, "isotope": "139La", "quadrupole_coupling_size_MHz": 24.6, "highest_NQR_line_MHz": 5.27}, "Al": {"Vzz_1e21_V_per_m2": -0.47, "asymmetry": 0.0, "Vzz_axis": "along c", "isotope": "27Al", "quadrupole_coupling_size_MHz": 1.65, "highest_NQR_line_MHz": 0.495}, "Ge": {"Vzz_1e21_V_per_m2": -1.4, "asymmetry": 0.0, "isotope": "73Ge", "quadrupole_coupling_size_MHz": 6.62, "highest_NQR_line_MHz": 1.1}}}, "structure": {"cell": {"a": 4.291, "c": 9.756}, "sites": [["Ba", "1a", 0, 0, 0], ["La", "1b", 0, 0, 0.5], ["Al", "2d", "1/3", "2/3", 0.2708], ["Ge", "2d", "1/3", "2/3", 0.7378]], "relaxed_in": "r²SCAN", "starting_structure": "a calculated one from the Alexandria database"}, "ground_state": {"method": "r²SCAN", "program": "dft", "energy_above_hull_meV_per_atom": 24, "magnetic_order": "none"}, "notes_on_the_results": {"notes": ["By Löwdin's projections, Al's p orbital along the axis of Vzz holds 0.83 electrons, and the two across it 0.66 each on average. These counts move charge from anions to cations, so they compare only between sites with like neighbours, and to about 0.03 electron. In our tests an imbalance of under 0.2 electron followed the gradient poorly.", "At Ba, La and Ge, a coarser mesh of k-points may change the gradient by up to a quarter, or by 0.04 × 10²¹ V/m² where it is small."]}, "run_times": {"this_property": ["r²SCAN single point with electric field gradients (6 atoms, 3,087 k-points): 12 s on 16 vCPUs (AMD EPYC).", "r²SCAN single point with electric field gradients (6 atoms, 1,575 k-points): 15 s on 4 vCPUs (AMD EPYC).", "r²SCAN single point (6 atoms, 576 k-points): 15 s on 4 vCPUs (AMD EPYC).", "Together these used 5.2 vCPU-minutes."]}}